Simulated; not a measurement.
{"formula": "Ta6RhPt", "space_group": "Pm-3", "property": "plasma frequency and Fermi velocity", "method": {"name": "r²SCAN", "program": "The DFT code and BoltzTraP2 26.3.1", "known_error": "In our tests on 28 metals, its plasma frequencies missed the measured ones by 13% in the median and were mostly too high, most of all in the magnets Fe and FeSn, at 1.7 and 2.6 times the measured."}, "notes": ["BoltzTraP2 interpolated the bands from 589 irreducible k-points. The sums over the Fermi surface are at 300 K, without spin–orbit coupling. The plasma frequency is Drude's, unscreened. All electrons are taken to have one mean free path λ, which isn't calculated. Correlations that make electrons heavier are left out."], "values": {"plasma_frequency_eV": 2.81, "rms_fermi_velocity_1e5_m_per_s": 2.58, "resistivity_times_mean_free_path_1e-16_ohm_m2": 18.8}, "structure": {"cell": {"a": 5.15}, "sites": [["Ta", "6f", 0.2493, 0, 0.5], ["Rh", "1a", 0, 0, 0], ["Pt", "1b", 0.5, 0.5, 0.5]], "relaxed_in": "r²SCAN", "starting_structure": "a calculated one from the Open Quantum Materials Database"}, "ground_state": {"method": "r²SCAN", "program": "dft", "energy_above_hull_meV_per_atom": 0, "magnetic_order": "none"}, "notes_on_the_results": {"notes": ["On their own k-mesh, these sums have 0.78 states per eV and atom at the Fermi level."]}, "run_times": {"this_property": ["r²SCAN single point with band energies, 2 runs (8 atoms, 432 k-points): 12 s (bands at 45 k-points) and 15 s (bands at 90 k-points) on 4 vCPUs (AMD EPYC).", "r²SCAN single point with band energies, 5 runs (8 atoms, 432 k-points): from 10 s (bands at 238 k-points) to 14 s (bands at 320 k-points) on 16 vCPUs (AMD EPYC), summing to 57 s.", "BoltzTraP2, band interpolation and Boltzmann transport, 4 runs (8 atoms): from 3 s (6 bands, 45 irreducible k-points) to 6 s (7 bands, 589 irreducible k-points) on 4 vCPUs (Intel Xeon), summing to 19 s.", "Together these used 18 vCPU-minutes."]}}